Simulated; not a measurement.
{"formula": "LaVO4", "space_group": "P2_1/c", "property": "elastic stiffness", "method": {"name": "r²SCAN, from the stresses under strains of about 1% with the atoms relaxed, at 0 K", "program": "dft", "known_error": "In our tests of r²SCAN on semiconductors and insulators without moments, the bulk modulus was typically 6% from the measured one (167 crystals), and the shear modulus 4%, mostly too high (57)."}, "notes": ["The constants are the independent ones, in Voigt's notation, with x along a and y in the plane of a and b.", "The first three moduli are a polycrystal's, as Hill's means of Reuss's and Voigt's bounds, and they give the sound speeds and the Debye temperature. The hydrostatic bulk modulus is a single crystal's, in the limit of zero pressure. The minimum conductivity is Cahill's estimate of what vibrations alone would carry in the same solid fully disordered, at high temperature, and isn't the crystal's.", "An elastically stable crystal can still have unstable vibrations.", "The remaining notes are on the crystal's structure and ground state.", "A real form can lie above another if it is made at high pressure or temperature. DFT can also misrank two forms, as r²SCAN puts rutile above anatase, and hcp Co above bcc.", "In our tests on thirteen oxides of pentavalent V, the gap in r²SCAN was from 13% narrower than the measured one to 30% wider, and more often wider."], "caution": "The crystal's structure or ground state is in some doubt; see the notes after the results.", "values": {"bulk_modulus_GPa": 105, "shear_modulus_GPa": 42.5, "young_modulus_GPa": 112, "poisson_ratio": 0.32, "elastically_stable": true, "elastic_constants_GPa": {"C11": 223, "C12": 58.1, "C13": 62.7, "C22": 190, "C23": 68.7, "C33": 162, "C44": 40.4, "C55": 27.5, "C66": 34.9, "C15": 1.6, "C25": -10.6, "C35": -0.2, "C46": -11.3}, "density_g_per_cm3": 5.04, "hydrostatic_bulk_modulus_GPa": 105, "bulk_modulus_bounds_GPa": [105, 106], "shear_modulus_bounds_GPa": [38.8, 46.3], "universal_anisotropy_index": 0.98, "bulk_over_shear_modulus": 2.48, "young_moduli_along_x_y_z_GPa": [192, 152, 128], "linear_compressibilities_along_x_y_z_per_TPa": [2.57, 3.14, 3.85], "longitudinal_sound_speed_km_per_s": 5.67, "transverse_sound_speed_km_per_s": 2.9, "mean_sound_speed_km_per_s": 3.25, "debye_temperature_K": 403, "minimum_lattice_thermal_conductivity_W_per_m_K": 1.1}, "measured": ["The measured bulk modulus is 106 GPa, at room temperature, by x-ray diffraction under pressure (quoted by Errandonea and Garg, arXiv:1805.12418, 2018).", "Crystals usually soften as they warm, so a modulus that is measured at room temperature tends to lie below the true one at 0 K.", "Measured: bulk modulus 99 GPa (equation of state).", "Measured: bulk modulus 106 GPa (equation of state)."], "structure": {"cell": {"a": 6.723, "b": 7.29, "c": 8.399, "beta": 125.72}, "sites": [["La", "4e", 0.1756, 0.1564, 0.2781], ["V", "4e", 0.3137, 0.6649, 0.1988], ["O", "4e", 0.1115, 0.6562, 0.6141], ["O", "4e", 0.1815, 0.0016, 0.7541], ["O", "4e", 0.3424, 0.6054, 0.0181], ["O", "4e", 0.3911, 0.2203, 0.1184]], "relaxed_in": "r²SCAN", "starting_structure": "a measured one from the Crystallography Open Database"}, "ground_state": {"method": "r²SCAN", "program": "dft", "energy_above_hull_meV_per_atom": 10, "magnetic_order": "none"}, "notes_on_the_results": {"notes": ["The remaining notes are on the crystal's structure and ground state.", "The crystal lies 10 meV per atom above another structure of this formula, one from the Materials Project in space group I4_1/amd."]}, "run_times": {"this_property": ["r²SCAN relaxation in a fixed cell for the elastic constants, 9 runs (24 atoms, 60 k-points): from 17 s (3 steps) to 1.9 min (6 steps) on 16 vCPUs (AMD EPYC), summing to 7.9 min."]}}